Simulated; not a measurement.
{"formula": "Mn2CrSi", "space_group": "Fm-3m", "property": "relaxed structure and formation energy", "method": {"name": "r²SCAN", "program": "dft", "known_error": "On magnetic metals in our tests, it missed measured formation enthalpies by 0.08 eV per atom and volumes by 2% on average. Its competing phases and elements may have used any of our builds. Put on one zero, their energies agreed within 0.13 meV per atom in nine of ten, but about one magnetic run in fifty ended in another state."}, "notes": ["A learned potential took the relaxation's first steps, and DFT finished it. No distortion of lower symmetry was looked for, except any that an order of spins or orbitals brings, so the crystal may be unstable against one.", "The hull is built from a list of measured and predicted phases of these elements, in the same method. Most of those were relaxed by a learned potential and then loosely by DFT, which in a few left the potential's cell as it was.", "In our tests the cohesive energies of 22 transition metals missed by 0.4 eV per atom on average, and a compound carries its elements' errors in proportion.", "The states at the Fermi level are averaged over about 0.1 eV.", "Our list of phases has no other structure of this formula, so none was compared.", "r²SCAN puts the magnetic metals Cr, Fe and Co too low in energy beside many of their compounds, so one that has been made can seem unstable, most of all where that element is among its competing phases. In our tests, the formation energies of CoSb, Co₂P, Zr₂Co, HfCo₂, FeGe, FeSi and Cr₃Si lay about 0.1 to 0.2 eV per atom above measured ones, but those of Pt's alloys with Cr or Fe (CrPt₃, FePt, FePt₃ and Fe₃Pt) lay about as far below.", "r²SCAN can give a metal moments that are too large, or that the real one lacks, and can choose the wrong order.", "r²SCAN's large moments on Mn made several metals' volumes over 5% too large in our tests."], "caution": "Some of these results are doubtful; see the notes after them.", "structure": {"cell": {"a": 6.005}, "sites": [["Mn", "8c", 0.25, 0.25, 0.25], ["Cr", "4a", 0, 0, 0], ["Si", "4b", 0.5, 0.5, 0.5]], "relaxed_in": "r²SCAN", "before_relaxation": {"source": "a calculated one from the Alexandria database", "space_group": "Fm-3m", "cell": {"a": 5.597}, "sites": [["Mn", "8c", 0.25, 0.25, 0.25], ["Cr", "4a", 0, 0, 0], ["Si", "4b", 0.5, 0.5, 0.5]]}}, "values": {"formation_energy_eV_per_atom": -0.118, "energy_above_hull_meV_per_atom": 142, "cohesive_energy_eV_per_atom": 3.77, "band_gap_eV": 0.0, "states_at_fermi_level_per_eV_per_atom": 0.94, "unenhanced_sommerfeld_coefficient_mJ_per_K2_per_mol_of_atoms": 2.2, "density_g_per_cm3": 5.83, "volume_Å3_per_atom": 13.53, "magnetic_order": "ferrimagnetic", "kind_of_order_is_decided_in_this_method": true, "net_moment_μB_per_formula_unit": 3.9, "dimensions_of_bonding": 3, "is_polar": false, "nearest_neighbours_Å": {"Mn–Cr": 2.6, "Mn–Si": 2.6}, "neighbours": {"Mn": "4 Si at 2.60 Å, 4 Cr at 2.60 Å and 6 Mn at 3.00 Å", "Cr": "8 Mn at 2.60 Å and 6 Si at 3.00 Å", "Si": "8 Mn at 2.60 Å and 6 Cr at 3.00 Å"}, "lowest_mixture_of_other_formulas": [{"formula": "Mn5Si3", "space_group": "P6_3/mcm", "share_of_atoms": 0.5, "formation_energy_eV_per_atom": -0.378, "structure_is_from": "the Materials Project"}, {"formula": "Mn3Si", "space_group": "I4/mmm", "share_of_atoms": 0.25, "formation_energy_eV_per_atom": -0.283, "structure_is_from": "our own calculations"}, {"formula": "Cr", "share_of_atoms": 0.25}], "energy_above_that_mixture_meV_per_atom": 142}, "notes_on_the_results": {"notes": ["In a separate calculation of its elastic constants at 0 K, a strain lowered the structure's energy, so it came out mechanically unstable. These values are for it undistorted.", "The formation energy is relative to antiferromagnetic δ-Mn (lower in r²SCAN than its usual form), antiferromagnetic bcc Cr and diamond Si."]}, "run_times": {"relaxation_and_ground_state": ["The learned potential PET-OMat, first guess at the structure, which DFT may not use (4 atoms): 9 s on 4 vCPUs (Intel Xeon).", "r²SCAN single point, 5 runs (4 atoms, spin-polarised): from 10 s to 86 s (both of those: 1,024 k-points, light settings) on 4 vCPUs (AMD EPYC), summing to 3.8 min.", "r²SCAN relaxation, 3 runs (4 atoms): from 7 s (1,024 k-points, 5 steps) to 17 s (1,024 k-points, spin-polarised, 8 steps) on 4 vCPUs (AMD EPYC), summing to 36 s.", "r²SCAN relaxation, 5 runs (spin-polarised): from 7 s (8 atoms, 490 k-points, 6 steps) to 12 s (4 atoms, 16×16×16 k-mesh, 5 steps) on 16 vCPUs (AMD EPYC), summing to 53 s.", "r²SCAN single point, 22 runs: from 5 s (4 atoms, 1,024 k-points, light settings) to 23 s (8 atoms, 972 k-points, spin-polarised) on 4 vCPUs (AMD EPYC), summing to 4.0 min.", "r²SCAN single point with band energies (4 atoms, 16×16×16 k-mesh, bands at 145 k-points, spin-polarised): 14 s on 4 vCPUs (AMD EPYC).", "Together these used 49 vCPU-minutes."]}}